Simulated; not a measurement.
{"formula": "KNO3", "space_group": "R3m", "property": "effective masses", "method": {"name": "r²SCAN without spin–orbit coupling or phonons, as the bare bands' conductivity masses, averaged over each edge's carriers at 300 K", "program": "The DFT code and BoltzTraP2 26.3.1", "known_error": "We have no test on bands as narrow as its holes', whose masses depend strongly on the functional, and whose real carriers often hop as small polarons, while in our tests the electrons' masses of 12 semiconductors were 8% off HSE06's."}, "notes": ["A carrier's mass is the harmonic mean over directions.", "The distance to the next band is the least at one k-point, among the states within 0.1 eV of the edge.", "Coordinates of k are in the reciprocal axes of the conventional cell.", "The remaining notes are on the crystal's structure and ground state.", "The gap in r²SCAN is typically 20 to 30% too narrow, by our tests."], "structure": {"cell": {"a": 5.446, "c": 8.827}, "sites": [["K", "3a", 0, 0, 0], ["N", "3a", 0, 0, 0.4362], ["O", "9b", 0.1329, 0.8671, 0.4348]], "relaxed_in": "r²SCAN", "starting_structure": "a measured one from the Crystallography Open Database"}, "values": {"electron_mass_mₑ": 2.9, "electron_masses_by_direction_mₑ": {"in the ab plane": 2.2, "along c": 7.9}, "electron_density_of_states_mass_mₑ": 3.3, "effective_density_of_conduction_states_at_300_K_per_cm3": 1.5e+20, "conduction_bottom_at": "zone-boundary point k = (0, 0, 1.5)", "distance_to_the_next_conduction_band_eV": 4.33, "hole_mass_mₑ": 4.1, "hole_masses_by_direction_mₑ": {"in the ab plane": 3.0, "along c": 14}, "hole_density_of_states_mass_mₑ": 4.7, "effective_density_of_valence_states_at_300_K_per_cm3": 2.5e+20, "valence_top_at": "zone-boundary point k = (0, 0, 1.5)", "distance_to_the_next_valence_band_eV": 1.33}, "ground_state": {"method": "r²SCAN", "program": "dft", "energy_above_hull_meV_per_atom": 0, "magnetic_order": "none"}, "run_times": {"this_property": ["r²SCAN single point with band energies, 4 runs (5 atoms, 175 k-points): from 6 s (bands at 98 k-points) to 18 s (bands at 320 k-points) on 4 vCPUs (AMD EPYC), summing to 49 s.", "BoltzTraP2, band interpolation and Boltzmann transport (5 atoms, 2 bands, 201 irreducible k-points): 4 s on 4 vCPUs (Intel Xeon).", "Together these used 3.5 vCPU-minutes."]}}